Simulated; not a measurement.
{"material": "amorphous Zn₀.₇Hf₀.₃O₁.₃ on 4H-SiC", "family": "amorphous insulators on GaN and silicon carbide", "design": {"channel": "4H-SiC", "host": "Zn", "guest": "Hf", "share": 0.3, "nitrogen": 0}, "what": "one cell of amorphous Zn₀.₇Hf₀.₃O₁.₃", "formula": "Hf16Zn37O69", "method": "Quenched from the melt with the learned potential PET-MAD, which also gave the vibrations, and relaxed with its cell in r²SCAN (our DFT code). The gap with vibrations is from one snapshot, so its difference from the gap at rest is noisy. A gap is at Γ. It passes over one filled level for every 20 anions, and up to as many empty ones that are spread over fewer than ten atoms. The optical permittivity is from r²SCAN in VASP.", "check_against_measurements": {"summary": "Barriers for holes were compared with 18 photoemission values from three groups, mostly of simple oxides on GaN. A change of insulator within one group's values was 0.63 eV off, against 1.03 eV for predicting no change, but among the metal oxides alone it was hardly better than predicting no change. Barriers for electrons failed the same check (1.6 eV off, no better than no change), and oxynitrides, the interface's own dipole and the other properties are unchecked.", "properties": {"barrier for holes": {"bar": "missed, with an error in a change of 0.63 eV, where 0.5 was allowed and predicting no change gives 1.03", "least_change_taken_as_resolved": "0.65 eV"}}, "failed": {"barrier for electrons": "an error in a change of 1.63 eV, against a bar of 0.50 and 1.60 for predicting no change"}}, "known_limit": "Against 12 measured cases on GaN and SiC, ten of this method's conduction edges were within about 0.8 eV, as often high as low. MgO's was about 3 eV too low, and that of an oxide of Al and Ti 1.5 eV too high. So a change in the barrier for electrons between insulators was no better than predicting none.", "caveats": ["By our own rule, a cell is partly crystallised if its cations' strongest Bragg peak is over half a perfect crystal's. Glassy ones have 0.15 to 0.4 of it, and some lie between.", "The hybrid's gaps of these glasses can miss those of real films by about 2 eV either way. Silica's is 9.9 eV against a measured 8.9 (Afanas'ev and Stesmans, 2000), and MgO's barriers on GaN are 2.3 eV for holes and 0.1 for electrons, against a measured 1.2 and 2.8 (Supardan and colleagues, 2019)."], "quench_ps": 14.7, "partly_crystallised": false, "density_g_cm3": 7.13, "optical_permittivity_zz": 4.092, "gap_ev": {"r2scan": 2.523, "hse06": 3.703, "dielectric_dependent_pbe0": 4.382, "dielectric_dependent_pbe0_with_vibrations": 4.191}, "cations": {"Hf": {"anions_around": 6.0, "median_bond_angstrom": 2.091}, "Zn": {"anions_around": 4.27, "median_bond_angstrom": 2.002}}, "largest_force_left_ev_angstrom": 0.02, "structure_from_learned_potential": {"lattice_angstrom": [[11.461, 0.0, 0.0], [0.0, 11.461, 0.0], [0.0, 0.0, 11.461]], "sites_fractional": [["O", 0.6803, 0.0094, 0.2976], ["Zn", 0.2711, 0.2563, 0.4076], ["O", 0.867, 0.1566, 0.8438], ["Zn", 0.6422, 0.0997, 0.7132], ["Zn", 0.0156, 0.2195, 0.9338], ["Zn", 0.0911, 0.2077, 0.6402], ["Hf", 0.8382, 0.7404, 0.9129], ["O", 0.4479, 0.6259, 0.3334], ["O", 0.1647, 0.6696, 0.3426], ["O", 0.0269, 0.044, 0.6471], ["Zn", 0.374, 0.7098, 0.6695], ["Zn", 0.2487, 0.2241, 0.814], ["Zn", 0.3443, 0.7791, 0.9232], ["Zn", 0.971, 0.6614, 0.1069], ["O", 0.281, 0.6565, 0.5442], ["O", 0.8207, 0.2409, 0.1863], ["Hf", 0.1071, 0.717, 0.802], ["O", 0.2597, 0.2044, 0.578], ["Hf", 0.2966, 0.5611, 0.3946], ["O", 0.2977, 0.4532, 0.7106], ["O", 0.1773, 0.83, 0.6836], ["Zn", 0.7794, 0.4323, 0.9211], ["Hf", 0.5387, 0.3402, 0.4473], ["Zn", 0.6866, 0.3536, 0.1831], ["Hf", 0.0811, 0.94, 0.0338], ["Zn", 0.7405, 0.1603, 0.956], ["Zn", 0.176, 0.9775, 0.7607], ["Zn", 0.7728, 0.4783, 0.3992], ["O", 0.4431, 0.4169, 0.0408], ["O", 0.3883, 0.3029, 0.8484], ["O", 0.1052, 0.9171, 0.391], ["O", 0.1358, 0.4718, 0.4627], ["Zn", 0.1953, 0.4063, 0.1214], ["O", 0.8718, 0.557, 0.5232], ["O", 0.4423, 0.1999, 0.3637], ["O", 0.715, 0.6762, 0.6932], ["O", 0.7023, 0.6189, 0.3529], ["Hf", 0.6239, 0.8323, 0.6953], ["O", 0.5365, 0.3993, 0.253], ["O", 0.0818, 0.0561, 0.8912], ["O", 0.9286, 0.9021, 0.9352], ["O", 0.2528, 0.295, 0.2335], ["Zn", 0.0091, 0.8448, 0.2728], ["Zn", 0.2522, 0.9603, 0.3324], ["Zn", 0.1872, 0.6566, 0.1712], ["Zn", 0.0629, 0.452, 0.8707], ["O", 0.5435, 0.0157, 0.4879], ["Zn", 0.9219, 0.4593, 0.6526], ["O", 0.2651, 0.6441, 0.8139], ["O", 0.4501, 0.9159, 0.9909], ["O", 0.3659, 0.4053, 0.4496], ["O", 0.8233, 0.7461, 0.0814], ["O", 0.4996, 0.2383, 0.5915], ["Zn", 0.0418, 0.3299, 0.4261], ["Zn", 0.1816, 0.5256, 0.6207], ["O", 0.2937, 0.5358, 0.2038], ["Zn", 0.824, 0.2251, 0.4659], ["Hf", 0.5077, 0.2673, 0.9675], ["Zn", 0.1653, 0.8084, 0.5164], ["O", 0.5126, 0.9803, 0.7012], ["O", 0.0565, 0.5188, 0.1607], ["O", 0.0496, 0.551, 0.7255], ["O", 0.7503, 0.9578, 0.7511], ["O", 0.6653, 0.8089, 0.8927], ["O", 0.3154, 0.0738, 0.7631], ["Hf", 0.4678, 0.5479, 0.1665], ["O", 0.8741, 0.079, 0.3961], ["O", 0.9972, 0.6569, 0.9295], ["O", 0.3138, 0.9533, 0.5044], ["O", 0.9336, 0.7918, 0.7397], ["O", 0.7831, 0.4094, 0.7426], ["O", 0.9354, 0.3876, 0.9643], ["Zn", 0.1415, 0.1627, 0.2096], ["O", 0.5286, 0.5149, 0.8233], ["O", 0.4073, 0.9381, 0.278], ["O", 0.6753, 0.315, 0.999], ["Zn", 0.7218, 0.0027, 0.4721], ["Hf", 0.8573, 0.7269, 0.5921], ["O", 0.7076, 0.3217, 0.3979], ["O", 0.7286, 0.0357, 0.0639], ["Hf", 0.0081, 0.593, 0.3894], ["O", 0.9531, 0.2991, 0.5762], ["O", 0.75, 0.8522, 0.5468], ["O", 0.5815, 0.4837, 0.5417], ["O", 0.9357, 0.4245, 0.3349], ["Zn", 0.0263, 0.0485, 0.466], ["Zn", 0.6472, 0.5087, 0.6957], ["Hf", 0.5736, 0.6539, 0.9226], ["O", 0.1091, 0.1809, 0.3829], ["Zn", 0.6233, 0.929, 0.0042], ["Hf", 0.3504, 0.4901, 0.8784], ["Hf", 0.9361, 0.3857, 0.15], ["Hf", 0.9167, 0.9923, 0.7847], ["O", 0.4025, 0.6331, 0.997], ["O", 0.0141, 0.7234, 0.513], ["O", 0.1009, 0.787, 0.1277], ["Zn", 0.4155, 0.2759, 0.2085], ["Hf", 0.4042, 0.0768, 0.5884], ["O", 0.1852, 0.8442, 0.9161], ["O", 0.5172, 0.7632, 0.5563], ["Zn", 0.5738, 0.6368, 0.4541], ["O", 0.0529, 0.253, 0.1002], ["O", 0.9284, 0.6983, 0.2803], ["O", 0.2079, 0.0208, 0.1389], ["Zn", 0.8265, 0.2517, 0.7054], ["O", 0.7396, 0.5922, 0.9127], ["Hf", 0.8186, 0.0697, 0.2151], ["Zn", 0.7431, 0.6485, 0.195], ["O", 0.748, 0.1468, 0.5984], ["O", 0.4786, 0.7569, 0.7918], ["Zn", 0.4457, 0.0142, 0.855], ["Zn", 0.5259, 0.0604, 0.3197], ["O", 0.452, 0.1593, 0.0897], ["O", 0.7912, 0.483, 0.1467], ["Zn", 0.3769, 0.0032, 0.1181], ["Zn", 0.3699, 0.3363, 0.632], ["Zn", 0.4573, 0.8696, 0.4407], ["O", 0.0985, 0.2851, 0.7939], ["O", 0.5936, 0.6475, 0.1017], ["O", 0.9659, 0.9831, 0.1724], ["O", 0.5812, 0.1336, 0.8683], ["O", 0.2044, 0.4453, 0.9611]]}, "structure_after_r2scan": {"lattice_angstrom": [[11.727, -0.174, 0.133], [-0.174, 11.318, -0.125], [0.133, -0.125, 11.199]], "sites_fractional": [["O", 0.6772, 0.0108, 0.2908], ["Zn", 0.278, 0.2542, 0.407], ["O", 0.8751, 0.1489, 0.843], ["Zn", 0.6281, 0.1091, 0.6853], ["Zn", 0.0085, 0.213, 0.9346], ["Zn", 0.0994, 0.2039, 0.6463], ["Hf", 0.8444, 0.7455, 0.9126], ["O", 0.4517, 0.6354, 0.3423], ["O", 0.1652, 0.6749, 0.3539], ["O", 0.0048, 0.054, 0.6366], ["Zn", 0.3946, 0.6695, 0.6666], ["Zn", 0.2383, 0.2034, 0.8591], ["Zn", 0.3594, 0.7811, 0.9238], ["Zn", 0.9708, 0.6613, 0.1096], ["O", 0.2738, 0.6637, 0.5537], ["O", 0.815, 0.2393, 0.1751], ["Hf", 0.1145, 0.7133, 0.807], ["O", 0.2635, 0.2017, 0.5827], ["Hf", 0.2968, 0.5665, 0.4003], ["O", 0.3351, 0.4811, 0.7006], ["O", 0.1283, 0.8432, 0.6928], ["Zn", 0.7858, 0.4272, 0.91], ["Hf", 0.5293, 0.3376, 0.4422], ["Zn", 0.6817, 0.3514, 0.1826], ["Hf", 0.0894, 0.9439, 0.0381], ["Zn", 0.7327, 0.1598, 0.9391], ["Zn", 0.1896, 0.9684, 0.7873], ["Zn", 0.7688, 0.4822, 0.382], ["O", 0.4286, 0.4171, 0.0498], ["O", 0.37, 0.3078, 0.8447], ["O", 0.0976, 0.9169, 0.3938], ["O", 0.1407, 0.471, 0.465], ["Zn", 0.1906, 0.4167, 0.1314], ["O", 0.8719, 0.537, 0.513], ["O", 0.4395, 0.1995, 0.344], ["O", 0.6967, 0.6627, 0.6683], ["O", 0.7212, 0.6499, 0.3907], ["Hf", 0.623, 0.831, 0.6949], ["O", 0.5356, 0.4095, 0.2519], ["O", 0.1296, 0.0802, 0.9222], ["O", 0.9546, 0.9098, 0.9133], ["O", 0.2527, 0.3011, 0.2296], ["Zn", 0.0007, 0.8479, 0.2756], ["Zn", 0.246, 0.9591, 0.3302], ["Zn", 0.1896, 0.6695, 0.1793], ["Zn", 0.0648, 0.4447, 0.8732], ["O", 0.5319, 0.0133, 0.4843], ["Zn", 0.9292, 0.4588, 0.6496], ["O", 0.2681, 0.6513, 0.8237], ["O", 0.4548, 0.9195, 0.9889], ["O", 0.3657, 0.409, 0.4412], ["O", 0.8291, 0.7553, 0.0872], ["O", 0.4939, 0.2303, 0.5884], ["Zn", 0.0567, 0.3203, 0.4306], ["Zn", 0.1927, 0.5149, 0.6272], ["O", 0.2942, 0.551, 0.2074], ["Zn", 0.8247, 0.2415, 0.4468], ["Hf", 0.5127, 0.2935, 0.9465], ["Zn", 0.151, 0.8072, 0.5202], ["O", 0.5076, 0.9711, 0.7019], ["O", 0.0532, 0.5235, 0.1793], ["O", 0.0608, 0.5455, 0.7281], ["O", 0.7312, 0.9749, 0.7512], ["O", 0.6733, 0.8022, 0.8917], ["O", 0.3218, 0.0694, 0.7694], ["Hf", 0.4685, 0.5552, 0.1725], ["O", 0.8759, 0.0907, 0.38], ["O", 0.9969, 0.6627, 0.9295], ["O", 0.3039, 0.9405, 0.5052], ["O", 0.8839, 0.7905, 0.7272], ["O", 0.7878, 0.3976, 0.7346], ["O", 0.9333, 0.3979, 0.971], ["Zn", 0.1416, 0.1682, 0.2066], ["O", 0.5422, 0.4785, 0.8474], ["O", 0.4022, 0.9326, 0.2733], ["O", 0.677, 0.3219, 0.0004], ["Zn", 0.7141, 0.009, 0.4645], ["Hf", 0.8292, 0.7146, 0.5557], ["O", 0.697, 0.3252, 0.3867], ["O", 0.7285, 0.0338, 0.0499], ["Hf", 0.0131, 0.5819, 0.3867], ["O", 0.965, 0.2971, 0.581], ["O", 0.7395, 0.8612, 0.5429], ["O", 0.5715, 0.4782, 0.5455], ["O", 0.9446, 0.3973, 0.3409], ["Zn", 0.0161, 0.0514, 0.4585], ["Zn", 0.6537, 0.4911, 0.6928], ["Hf", 0.5876, 0.6411, 0.9249], ["O", 0.1223, 0.1735, 0.3844], ["Zn", 0.6197, 0.9234, 0.003], ["Hf", 0.3473, 0.4973, 0.8867], ["Hf", 0.9317, 0.3813, 0.1559], ["Hf", 0.8997, 0.9746, 0.7568], ["O", 0.4161, 0.6341, 0.0017], ["O", 1.0, 0.7146, 0.5169], ["O", 0.0997, 0.789, 0.1308], ["Zn", 0.4107, 0.2829, 0.1907], ["Hf", 0.3944, 0.0654, 0.5923], ["O", 0.2001, 0.8472, 0.9229], ["O", 0.5091, 0.7632, 0.5591], ["Zn", 0.5736, 0.6332, 0.4657], ["O", 0.0475, 0.2549, 0.104], ["O", 0.9269, 0.695, 0.2886], ["O", 0.2127, 0.0203, 0.154], ["Zn", 0.8426, 0.2357, 0.6963], ["O", 0.7525, 0.5912, 0.9043], ["Hf", 0.8168, 0.0676, 0.2039], ["Zn", 0.7509, 0.6639, 0.2136], ["O", 0.7469, 0.153, 0.5788], ["O", 0.4916, 0.7287, 0.7958], ["Zn", 0.4566, 0.0316, 0.8603], ["Zn", 0.523, 0.0563, 0.3157], ["O", 0.4497, 0.1692, 0.0605], ["O", 0.7924, 0.4879, 0.1902], ["Zn", 0.379, 0.0139, 0.1174], ["Zn", 0.3705, 0.3233, 0.66], ["Zn", 0.4466, 0.8591, 0.4369], ["O", 0.1055, 0.2855, 0.8009], ["O", 0.6063, 0.6428, 0.1083], ["O", 0.964, 0.9821, 0.1659], ["O", 0.582, 0.1582, 0.8464], ["O", 0.2014, 0.4593, 0.9671]]}, "run_times": ["r²SCAN and HSE06 on the channel's crystal in our DFT code (8 atoms): 8 s on 16 vCPUs (Intel Xeon).", "melt, quench and vibrations of the glass with PET-MAD, 6 runs (122 atoms): 1,444 to 3,245 s each on 4 vCPUs (AMD EPYC, Intel Xeon).", "r²SCAN relaxation of the glass in our DFT code, 6 runs (122 atoms): 225 to 778 s each on 16 vCPUs (Intel Xeon).", "levels of the glass in our DFT code, once with HSE06 and twice with dielectric-dependent PBE0, 6 runs (122 atoms): 836 to 1,852 s each on 16 vCPUs (Intel Xeon).", "melt and quench of the insulator on the channel with PET-MAD, 10 runs (295 atoms): 1,008 to 1,310 s each on 16 vCPUs (AMD EPYC, Intel Xeon).", "r²SCAN relaxation of the stack in our DFT code, 10 runs (391 atoms): 294 to 875 s each on 16 vCPUs (Intel Xeon)."]}